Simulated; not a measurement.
{"title": "A matched pair for the selective deposition of Mo: Mo(CO)₆, with OctPO₃H₂ as the inhibitor, on TiN(100) and on Al₂O₃", "precursor": "Mo(CO)₆ [hexacarbonylmolybdenum]", "inhibitor": "OctPO₃H₂ [octylphosphonic acid]", "co-reactant": "H₂ [hydrogen]", "series": ["Selective deposition: Mo(CO)₆ [hexacarbonylmolybdenum], after each inhibitor, on two surfaces. The first is bare TiN(100), and the second is amorphous Al₂O₃ with 7.2 OH per nm²"], "method": "Plane-wave PAW DFT, on periodic slabs. Learned potentials quenched any glass and proposed the poses and paths, and r²SCAN+rVV10 refined the lowest, so it gives the structures, bond lengths and charges. The other functionals' energies are single points on those structures, with hybrids only where the slab has a gap. A lower pose or path may exist, and only a few sorts of first reaction were searched. On a layer those were up to three sorts at what is left of the surface, and one attack on the inhibitor.", "known_errors": "Such calculations failed our test of whether they predict a measured selectivity. A kinetic rule, which we fixed beforehand, turned their energies into a call of growth on one surface, on the other, or with no selectivity. It was right for 22 of 50 published cases (44%), where always saying “no selectivity” is right for 25. Of the 25 selective cases it got 6 and had 3 backwards, and it called 9 of the other 25 selective. Where all the functionals agreed it was right for 19 of 38. On 24 further cases it got 11, as does that same guess. This tests the slabs, the energies and that rule together, and says nothing of any one energy's accuracy. The simpler comparisons of rates that are given here weren't tested themselves, and neither they nor the methods' agreement should be read as a forecast of whether or where a film grows. Each surface is one small, ideal patch, which is taken to stay as it is. A rate is that of the most reactive site that was found, however scarce, so a face with few such sites can seem as reactive as one with many. Steps, grain boundaries, dirt, later reactions, the precursor's decomposition in the gas and the growth of nuclei are left out, so a ratio of first steps' rates isn't a film's selectivity. This method's transition states missed our check against measurements: r²SCAN+rVV10 put 18 of 19, mostly of small molecules on silicon and metals, lower against the gas than experiments do, and was off by 0.38 eV on average (76% of their mean size, or 3.7 decades in a rate at 250 °C), and rev-vdW-DF2 by 0.30 eV (59%). A second check judged r²SCAN+rVV10's mean errors by pass marks that we fixed beforehand. Its measurements are mostly of small molecules, and its desorptions mostly of weakly bound ones, near 200 K. The 55 free-energy barriers to desorption from metals were 22% off, mostly too high, which passes, but is no better than guessing one value for all (rev-vdW-DF2 was 30% off, mostly too low, and misses). Without Au and Ag r²SCAN+rVV10's error is 32%, which would miss. The 31 on bare oxides and graphite were 18% off, which passes (rev-vdW-DF2 was 29% off, and misses). The 20 prefactors of desorption were 1.5 decades off, mostly too high, which only just passes, but is no better than guessing one value for all. The 16 free-energy barriers to a first reaction on metals were 26% off, mostly too low, which misses (rev-vdW-DF2 was 26% off, mostly too low, and misses). The 14 free-energy barriers to a layer's decomposition on metals were 51% off, mostly too high, which misses, and is no better than guessing one value for all (rev-vdW-DF2 was 50% off, and misses). The worst was four times too high, in a perfect layer that left its fragments no free site, and 3 more layers gave no value. The 10 chances that a precursor reacts at a collision were 4.2 decades off, too high in 8, which misses, and is no better than guessing one value for all (rev-vdW-DF2 was 4.0 decades off, too high in 8, and misses). About half of those references are our estimates from the dose that saturates a face, whereas the calculation is for its best site. The 12 chances that H₂ or CH₄ reacts at a collision with a metal were 1.6 decades off, too high in 12, which passes (rev-vdW-DF2 was 1.0 decades off, too high in 10, and passes). The 43 full layers' densities were 27% off, which misses. On metals the outcome was right for 42 of 43 molecules that react on heating, and 18 of 27 that leave whole, which misses. Another 5 of its slowest cases hadn't ended. No rate was checked for a precursor of Mo, Ru or Hf, on a native oxide, or for any precursor on a layer. The Al₂O₃ slab isn't in its lowest form. The values here count from the slab as it was prepared, unless they say otherwise.", "definitions": "Energies are electronic ones, in eV, with no zero-point term. A binding energy, a top and a reaction energy count from the surface and the molecule apart, and are negative where they lie lower. A reaction's top is its highest saddle, or what stands in for one, and its products may lie higher still. Its barrier is that top above the whole molecule's bound state, as it's given. No barrier was searched between that state and the gas or a path's start, so the desorption barrier is taken as the binding's size. A reaction's values are those of the site where its path was followed, and its product may lie lower at another. A table of the fastest reaction's rates takes each method's own fastest at each temperature. But on a layer each reaction's way in from the gas was followed too, and gives the top where it's the harder step. A layer's loss counts from the intact layer, with any co-reactant apart. It's that of one of the better-held molecules, so a weaker one may go sooner, and the last ones later. A method that has no value for it is given r²SCAN+rVV10's in the fates. Those and the uptakes are a freshly dosed layer's, before any co-reactant. A star marks what is bound to the surface, and ·H a molecule or ligand that has taken up a hydrogen.", "rates": {"about": "Rates are by transition-state theory, from each named method's energies on r²SCAN+rVV10's structures, with a value for each temperature. The spread is the range of the methods' logarithms. rev-vdW-DF2 and optB88-vdW are close kin, so their agreement shows little. Gases are ideal, with their translation, rigid rotation, symmetry number and spin. Calculated vibrations are r²SCAN+rVV10's harmonic ones, of the whole molecule and of the surface's light atoms that it engages. A small imaginary one counts as real, and any under 50 cm⁻¹ is raised to that. Estimated vibrations come from a rule of ours, which turns a gas's rigid motions into soft vibrations and is fitted to calculated ones, so their prefactors are only typical ones. On 919 calculated states, most of them outside that fit, it misses the free energy's thermal part by 12% on average (about 13-fold in a rate at 280 °C), and by far more with bulky ligands, so it's shifted to match a like calculated state where there is one. For a bulky precursor that is bonded or reacting on an insulator's layer, that shift instead comes from fits of ours to how tightly its structure is held, made on about 4,000 calculated states. With each face left out in turn, they miss those states' thermal part by 5% on average (about threefold in a rate at 250 °C). They're less sure in the most crowded states, and at a top that is no saddle. On a conductor's layer the same fits are used, and are less sure, since they were made on insulators. They're corrected there by half of their mean miss on the clean face, for that precursor or else for others. Every site is taken to cover 0.2 nm², to match the calculated one, to ignore its neighbours and to trap each molecule that strikes it while it's empty. Desorption follows from that by detailed balance. “At once” marks a constant over kT/h, about 10¹³ s⁻¹, where this theory fails and no spread is given. A reaction's rate is how fast an unreacted site is converted for good, if that were its only reaction. A product can fall back until its by-product leaves, or until a further step uses it up, which is assumed to take a second. Only the time that a site spends unreacted is counted, so a rate can exceed that step's. A reaction with no barrier, whose product lies below the bound molecule, is taken straight from the gas, with no wait as that molecule, so its rate is an upper limit. A layer's group that leaves as a molecule counts as lost only once it's in the gas. An H atom that splits off an arriving molecule on a metal is assumed not to return. The rate includes the wait for a molecule, so it can't exceed the collisions, and methods that all reach that limit may still differ on the barrier. Tunnelling, other conformers and a weakly bound molecule's free gliding are left out, so the spread isn't the whole error. These are single steps on an ideal face, and not rates of growth.", "celsius": [150, 250, 350], "pressures_Pa": {"precursor": 10, "inhibitor": 100, "co-reactant": 100}}, "surfaces": {"TiN(100)": {"is": "bare TiN(100)", "work_function_eV": {"r²SCAN+rVV10": 2.79}}, "Al₂O₃": {"is": "amorphous Al₂O₃ with 7.2 OH per nm²", "note": "This is one patch of 1.1 nm² of one glass, whose sites differ from each other and from other patches'.", "slab's_band_edges_from_the_vacuum_eV": {"r²SCAN+rVV10": {"highest_filled": -6.72, "lowest_empty": -2.13}, "HSE06-D3(BJ)": {"highest_filled": -7.6, "lowest_empty": -1.92}}}}, "precursor_on_the_clean_surfaces": {"TiN(100)": {"cell": "1.16 nm², 104 atoms before the gas, 3×3 k-points and 540 eV", "whole_molecule": {"held_by": "2 bonds between its C and the face's Ti and 4 bonds between its O and the face's Ti", "shortest_distances_Å": {"its C to the face's Ti": 2.12, "its O to the face's Ti": 2.11}, "its_most_stretched_bond": "Mo–C, by 9%", "bader_charge_of_the_bound_molecule_e": -1.31, "binding_energy_eV": {"r²SCAN+rVV10": -1.66, "rev-vdW-DF2": -1.1, "optB88-vdW": -1.33, "spread": "0.56 eV (34%)"}, "vibrations": "calculated", "desorption": {"log10_prefactor_per_second_at_250_C": 19.5, "log10_rate_constant_per_second": {"r²SCAN+rVV10": [0.3, 4.0, 6.5], "rev-vdW-DF2": [7.0, 9.4, 11.0], "optB88-vdW": [4.2, 7.2, 9.1], "spread": [6.7, 5.4, 4.5]}}}, "fastest_reaction_by_r²SCAN+rVV10_at_250_C": {"equation": "Mo(CO)₆ → Mo(CO)₅* + CO* (one of its paths)", "doubts": ["Some of these results are doubtful; see the notes after them."], "sort": "scission of its Mo–CO bond", "lengths_at_its_top_Å": {"Mo–C, parting": 2.5}, "bader_charge_of_the_gas's_atoms_at_its_end_e": -1.59, "reaction_energy_eV": {"r²SCAN+rVV10": -2.49, "rev-vdW-DF2": -1.81, "optB88-vdW": -2.11, "spread": "0.68 eV (27%)"}, "vibrations": "calculated", "log10_prefactor_per_second_at_250_C": 13.7, "notes_on_the_results": {"doubts": ["Its saddle is DFT's version of a proposed path's top, and wasn't joined to the reactants and the product, so a higher one may lie on the way.", "Its reaction energy is that of a lower form of the product, to which no way was calculated."]}}, "other_reactions": [{"equation": "Mo(CO)₆ → MoC₆O₆*, with new covalent bonds", "no_result": "DFT followed it, but its top, its product or its rate was unsound, so its values are left out. As calculated it wasn't clearly faster than those that are given, though it might be."}, {"equation": "Mo(CO)₆ → Mo(CO)₅* + CO* (one of its paths)", "doubts": ["Some of these results are doubtful; see the notes after them."], "r²SCAN+rVV10": {"reaction_energy_eV": -2.49}, "notes_on_the_results": {"doubts": ["Its saddle is very loose, or another motion's.", "Its reaction energy is that of a lower form of the product, to which no way was calculated."]}}]}, "Al₂O₃": "It isn't given here."}, "inhibitor_on_the_clean_surfaces": {"TiN(100)": {"cell": "1.78 nm², 160 atoms before the gas, 3×3 k-points and 540 eV", "doubts": ["Some of these results are doubtful; see the notes after them."], "whole_molecule": {"held_by": "1 bond between its P and the face's N, 3 bonds between its O and the face's Ti and 1 hydrogen bond between its H and the face's N", "shortest_distances_Å": {"its P to the face's N": 1.66, "its O to the face's Ti": 2.1, "its H to the face's N": 2.38}, "its_most_stretched_bond": "P–O, by 16%", "bader_charge_of_the_bound_molecule_e": -0.1, "binding_energy_eV": {"r²SCAN+rVV10": -2.24, "rev-vdW-DF2": -1.81, "optB88-vdW": -2.08, "spread": "0.43 eV (19%)"}, "vibrations": "calculated", "desorption": {"log10_prefactor_per_second_at_250_C": 22.8, "log10_rate_constant_per_second": {"r²SCAN+rVV10": [-3.1, 1.9, 5.2], "rev-vdW-DF2": [2.1, 6.1, 8.8], "optB88-vdW": [-1.1, 6.6]}}}, "fastest_reaction_by_r²SCAN+rVV10_at_250_C": {"equation": "OctPO₃H₂ → C₈H₁₈O₃P* + H*, by O–H scission, with the H going to the face's N", "doubts": ["Some of these results are doubtful; see the notes after them."], "sort": "scission of its O–H bond at the face's N", "bader_charge_of_the_gas's_atoms_at_its_end_e": -0.47, "reaction_energy_eV": {"r²SCAN+rVV10": -3.02, "rev-vdW-DF2": -2.54, "optB88-vdW": -2.87, "spread": "0.48 eV (16%)"}, "vibrations": "calculated", "notes_on_the_results": {"doubts": ["No barrier was found on the path to its product, so its rate is an upper limit.", "On its path the molecule comes near its periodic image, so the values include that contact."]}}, "notes_on_the_results": {"doubts": ["The bound molecule comes within 2.5 Å of its periodic image, so its energy includes that contact.", "The bound molecule's P has become five-fold, by a covalent bond to the face's N. The binding includes that addition, and no barrier to it was searched for."]}}, "Al₂O₃": {"doubts": ["Some of these results are doubtful; see the notes after them."], "whole_molecule": {"held_by": "1 bond between its O and the face's Al and 2 hydrogen bonds between its H and the face's O", "shortest_distances_Å": {"its O to the face's Al": 1.85, "its H to the face's O": 1.37}, "its_most_stretched_bond": "O–H, by 13%", "bader_charge_of_the_bound_molecule_e": -0.12, "binding_energy_eV": {"r²SCAN+rVV10": -2.93, "rev-vdW-DF2": -2.66, "optB88-vdW": -2.98, "HSE06-D3(BJ)": -2.96, "ωB97M-V": -2.87, "spread": "0.32 eV (11%)"}, "vibrations": "calculated", "desorption": {"log10_prefactor_per_second_at_250_C": 22.7, "log10_rate_constant_per_second": {"r²SCAN+rVV10": [-11.7, -5.1, -0.6], "rev-vdW-DF2": [-8.4, -2.5, 1.6], "optB88-vdW": [-12.3, -5.6, -1.1], "HSE06-D3(BJ)": [-12.1, -5.4, -0.9], "ωB97M-V": [-10.9, -4.5, -0.1], "spread": [3.9, 3.1, 2.7]}}}, "fastest_reaction_by_r²SCAN+rVV10_at_250_C": {"equation": "OH* + OctPO₃H₂ → C₈H₁₈O₃P* + H₂O", "sort": "condensation of its O–H with the face's O–H group", "the_same_with_the_product_settled_to_a_lower_form_which_the_rates_do_not_use_eV": {"r²SCAN+rVV10": -1.42, "rev-vdW-DF2": -1.17, "optB88-vdW": -1.48, "HSE06-D3(BJ)": -1.58, "ωB97M-V": -1.54, "spread": "0.41 eV (29%)"}, "vibrations": "calculated and estimated", "notes_on_the_results": {"doubts": ["No barrier was found on the path to its product."]}}, "other_reactions": [{"equation": "OctPO₃H₂ → C₈H₁₈O₃P* + H*, by O–H scission", "doubts": ["Some of these results are doubtful; see the notes after them."], "r²SCAN+rVV10": {"reaction_energy_eV": -2.74}, "notes_on_the_results": {"doubts": ["At 250 °C its product mostly falls back.", "Its reaction energy is that of a lower form of the product, to which no way was calculated."]}}], "notes_on_the_results": {"doubts": ["One of the face's protons moved to, or well towards, another atom under the bound molecule. The binding includes that, and no barrier to it was searched for."]}}}, "inhibitor_layers": {"TiN(100)": {"form": "a layer of PC₈H₁₈O₃ from OctPO₃H₂, held by O–Ti bonds (OctPO₃H₂ → PC₈H₁₈O₃* + ½ H₂)", "doubts": ["Some of these results are doubtful; see the notes after them."], "molecules_in_the_cell": 9, "molecules_per_nm2": 5.0, "height_Å": 13.1, "bonds_to_the_face": {"O–Ti": {"for_each_molecule": 2.0, "mean_Å": 2.05}}, "share_of_the_face_hidden_from_above": 1.0, "widest_opening_from_above_Å": 0.3, "widest_opening_with_one_missing_Å": 0.0, "energy_of_adding_the_first_eV": {"r²SCAN+rVV10": -3.73, "rev-vdW-DF2": -3.21, "optB88-vdW": -3.6, "spread": "0.52 eV (14%)"}, "loss_by_heat": {"equation": "4 PC₈H₁₈O₃* → P₂C₁₆H₃₄O₅* + PC₈H₁₉O₃* + PC₈H₁₇O₃* + H₂O*", "doubts": ["An acid's layer on a metal may also decompose by C–H scission, which wasn't searched, and so may go far sooner than this.", "Some of these results are doubtful; see the notes after them."], "reaction_energy_eV": {"r²SCAN+rVV10": 1.47, "rev-vdW-DF2": 1.31, "optB88-vdW": 1.3, "spread": "0.17 eV (12%)"}, "vibrations": "calculated and estimated", "log10_rate_of_crossing_its_top_per_molecule_per_second": {"r²SCAN+rVV10": [-11.4, -6.6, -3.4], "rev-vdW-DF2": [-8.0, -3.9, -1.2], "optB88-vdW": [-7.5, -0.8]}, "notes_on_the_results": {"doubts": ["By r²SCAN+rVV10 at 250 °C its product mostly falls back, so its rate of crossing is an upper limit on its decomposing by this path.", "A stretch of its way has no located saddle, and a higher one may lie there.", "Its saddle is very loose, or another motion's.", "Bonds other than its own changed too, and the energies include that.", "In 4 PC₈H₁₈O₃* → P₂C₁₆H₃₄O₅* + PC₈H₁₉O₃* + PC₈H₁₇O₃* + H₂O* nothing was followed to the gas. Its products lie where the path ended, which may be far above their lowest places. So the molecule may decompose nearly as fast as it crosses that top."]}}, "loss_by_H₂": {"equation": "C₈H₁₈O₃P* + H₂ → OctPO₃H₂ + H*", "doubts": ["Some of these results are doubtful; see the notes after them."], "note": "In r²SCAN+rVV10 its top is crossed far faster than this, and the rate is set by the escape of what leaves.", "reaction_energy_with_the_by_product_adsorbed_eV": {"r²SCAN+rVV10": 1.14, "rev-vdW-DF2": 1.25, "optB88-vdW": 1.29, "spread": "0.15 eV (13%)"}, "reaction_energy_with_the_by_product_in_the_gas_eV": {"r²SCAN+rVV10": 4.43, "rev-vdW-DF2": 4.13, "optB88-vdW": 4.82, "spread": "0.69 eV (16%)"}, "vibrations": "calculated", "log10_rate_per_molecule_per_second": {"r²SCAN+rVV10": [-39.6, -29.4, -22.5], "rev-vdW-DF2": [-35.9, -26.4, -20.0], "optB88-vdW": [-44.2, -33.1, -25.6], "spread": [8.3, 6.7, 5.6]}, "notes_on_the_results": {"doubts": ["Its saddle is very loose, or another motion's."]}}, "notes_on_the_results": {"doubts": ["One more molecule wasn't tried, as the search stops at 20 molecules or 440 atoms, so the layer may not be full.", "The program warned of the cell with 8 molecules (density in vacuum).", "The program warned of the cell with 9 molecules (density in vacuum).", "The program warned of the layer with a hole (density in vacuum)."]}}, "Al₂O₃": {"doubts": ["Some of these results are doubtful; see the notes after them."], "molecules_per_nm2": 4.5, "height_Å": 12.2, "bonds_to_the_face": {"O–Al": {"for_each_molecule": 1.0, "mean_Å": 1.86}}, "hydrogen_bonds": {"the face's O–H to its O": {"for_each_molecule": 1.2, "mean_Å": 1.72}, "its O–H to the face's O": {"for_each_molecule": 0.4, "mean_Å": 1.75}}, "share_of_the_face_hidden_from_above": 0.99, "widest_opening_from_above_Å": 0.8, "widest_opening_with_one_missing_Å": 1.6, "face's_protons_left_in_the_cell": {"O–H": 12}, "energy_of_adding_the_first_eV": {"r²SCAN+rVV10": -2.69, "rev-vdW-DF2": -2.44, "optB88-vdW": -2.8, "HSE06-D3(BJ)": -2.7, "ωB97M-V": -2.7, "spread": "0.36 eV (13%)"}, "notes_on_the_results": {"doubts": ["A proton moved as the first molecule relaxed, so that its energy is that of PC₈H₁₈O₃, and not quite its equation's."]}}}, "precursor_on_a_full_layer": {"TiN(100)": {"cell": "1.78 nm², with 430 atoms in the slab and its layer, 2×2 k-points and a cutoff of 540 eV", "not_searched": ["The clean face's reaction Mo(CO)₆ → MoC₆O₆*, with new covalent bonds wasn't searched here."], "whole_molecule": {"held_by": "no bond or hydrogen bond, going by distances", "shortest_distances_Å": {"its C to an inhibitor's H": 2.65}, "height_of_its_Mo_above_the_undisturbed_layer's_highest_heavy_atom_Å": 2.2, "bader_charge_of_the_bound_molecule_e": -0.02, "binding_energy_eV": {"r²SCAN+rVV10": -0.55, "rev-vdW-DF2": -0.32, "optB88-vdW": -0.57, "spread": "0.25 eV (45%)"}, "vibrations": "estimated", "desorption": {"log10_prefactor_per_second_at_250_C": 16.4, "log10_rate_constant_per_second": {"r²SCAN+rVV10": [11.2, 12.2, 12.9], "rev-vdW-DF2": ["at once", "at once", "at once"], "optB88-vdW": [10.9, 12.0, 12.7]}}}}, "Al₂O₃": {"note": "These take the layer as given, though r²SCAN+rVV10 doesn't show it to stay at 150 or 250 or 350 °C.", "cell": "1.11 nm², with 266 atoms in the slab and its layer, 1×1 k-points and a cutoff of 540 eV", "whole_molecule": {"held_by": "no bond or hydrogen bond, going by distances", "shortest_distances_Å": {"its O to an inhibitor's H": 2.5}, "height_of_its_Mo_above_the_undisturbed_layer's_highest_heavy_atom_Å": 1.5, "bader_charge_of_the_bound_molecule_e": -0.03, "binding_energy_eV": {"r²SCAN+rVV10": -0.52, "rev-vdW-DF2": -0.43, "optB88-vdW": -0.68, "HSE06-D3(BJ)": -0.54, "ωB97M-V": -0.57, "spread": "0.25 eV (48%)"}, "vibrations": "estimated", "desorption": {"log10_prefactor_per_second_at_250_C": 16.4, "log10_rate_constant_per_second": {"r²SCAN+rVV10": [11.5, 12.5, 13.1], "rev-vdW-DF2": [12.6, "at once", "at once"], "optB88-vdW": [9.6, 10.9, 11.8], "HSE06-D3(BJ)": [11.3, 12.3, 13.0], "ωB97M-V": [10.9, 12.0, 12.7], "spread": [3.0, null, null]}}}, "notes_on_the_results": {"doubts": ["The search met a form of the layer that lies 0.73 eV below the one that it was given, and its energies count from that."]}}}, "precursor_on_a_layer_with_one_molecule_missing": {"TiN(100)": {"cell": "1.78 nm², with 400 atoms in the slab and its layer, 2×2 k-points and a cutoff of 540 eV", "not_searched": ["The clean face's reaction Mo(CO)₆ → MoC₆O₆*, with new covalent bonds wasn't searched here."], "whole_molecule": {"held_by": "no bond or hydrogen bond, going by distances", "shortest_distances_Å": {"its O to an inhibitor's H": 2.61}, "height_of_its_Mo_above_the_undisturbed_layer's_highest_heavy_atom_Å": 1.9, "bader_charge_of_the_bound_molecule_e": -0.03, "binding_energy_eV": {"r²SCAN+rVV10": -0.59, "rev-vdW-DF2": -0.44, "optB88-vdW": -0.7, "spread": "0.26 eV (44%)"}, "vibrations": "estimated", "desorption": {"log10_prefactor_per_second_at_250_C": 16.4, "log10_rate_constant_per_second": {"r²SCAN+rVV10": [10.7, 11.8, 12.5], "rev-vdW-DF2": [12.5, "at once", "at once"], "optB88-vdW": [9.4, 10.8, 11.7], "spread": [3.1, null, null]}}}}, "Al₂O₃": {"note": "These take the layer as given, though r²SCAN+rVV10 doesn't show it to stay at 150 or 250 or 350 °C.", "cell": "1.11 nm², with 235 atoms in the slab and its layer, 1×1 k-points and a cutoff of 540 eV", "whole_molecule": {"held_by": "no bond or hydrogen bond, going by distances", "shortest_distances_Å": {"its O to an inhibitor's H": 2.59}, "height_of_its_Mo_above_the_undisturbed_layer's_highest_heavy_atom_Å": -0.5, "bader_charge_of_the_bound_molecule_e": -0.04, "binding_energy_eV": {"r²SCAN+rVV10": -0.61, "rev-vdW-DF2": -0.51, "optB88-vdW": -0.84, "HSE06-D3(BJ)": -0.62, "ωB97M-V": -0.69, "spread": "0.33 eV (54%)"}, "vibrations": "estimated", "desorption": {"log10_prefactor_per_second_at_250_C": 16.4, "log10_rate_constant_per_second": {"r²SCAN+rVV10": [10.5, 11.7, 12.4], "rev-vdW-DF2": [11.7, 12.6, "at once"], "optB88-vdW": [7.7, 9.4, 10.5], "HSE06-D3(BJ)": [10.4, 11.6, 12.3], "ωB97M-V": [9.6, 10.9, 11.8], "spread": [4.0, 3.2, null]}}}, "fastest_reaction_by_r²SCAN+rVV10_at_250_C": {"equation": "[C₈H₁₈O₃P]* + Mo(CO)₆ → [C₈H₁₈O₃P]Mo(CO)₅* + CO, where the inhibitor's group is in square brackets", "doubts": ["Some of these results are doubtful; see the notes after them."], "sort": "an attack at a lone pair of the inhibitor's O", "lengths_at_its_top_Å": {"Mo–C, parting": 2.8, "Mo–O, forming": 2.85}, "reaction_energy_with_the_by_product_in_the_gas_eV": {"r²SCAN+rVV10": 0.29, "rev-vdW-DF2": 0.57, "optB88-vdW": 0.19, "HSE06-D3(BJ)": 0.38, "ωB97M-V": 0.04, "spread": "0.53 eV (183%)"}, "desorption_barrier_of_the_by_product_eV": "The products lie under 0.1 eV higher apart than where the path ended, which may be a strained state.", "vibrations": "estimated", "log10_prefactor_per_second_at_250_C": 11.1, "notes_on_the_results": {"doubts": ["The search met a form of the layer that lies 0.34 eV below the one that it was given, and its energies count from that.", "Other bonds changed too, or an inhibitor was pushed up, and the energies include that."]}}, "other_reactions": [{"equation": "Mo(CO)₆ → Mo(CO)₅* + CO", "doubts": ["Its way in between the inhibitors wasn't followed all the way from the gas, and may have a higher point.", "Some of these results are doubtful; see the notes after them."], "r²SCAN+rVV10": {"reaction_energy_with_the_by_product_in_the_gas_eV": 1.01}, "notes_on_the_results": {"doubts": ["Its saddle wasn't followed down to the reactants and the products.", "The search met a form of the layer that lies 0.34 eV below the one that it was given, and its energies count from that.", "Other bonds changed too, or an inhibitor was pushed up, and the energies include that."]}}], "notes_on_the_results": {"doubts": ["The search met a form of the layer that lies 0.34 eV below the one that it was given, and its energies count from that."]}}}, "comparison": {"about": "These are calculated steps on ideal slabs, and no forecast of whether or where a film grows, even where the methods agree. A rule that we built on such steps called 22 of 50 published cases of selective deposition rightly (44%), where always saying “no selectivity” gets 25. What follows comes from the same states as the rates above. The precursor's uptake is how often an empty site gains it for at least a second. Where the bound molecule stays that long, every collision is assumed to count, less any that a calculated saddle before that state turns back. Otherwise it's the collisions times the chance of its likeliest reaction that leaves its central atom there. It has a range where a product can fall back or carry that atom off, or where the whole molecule, if it ignored its neighbours, would fill most sites but leaves within a second, as the further step that uses that state up takes a second or no time. Where r²SCAN+rVV10 has a by-product leave within that second, its calculated exit is the further step, and gives no range. By our own criterion the inhibitor stays where a lone molecule takes the layer's form within 100 s at 100 Pa, and then can't return to the gas within a second. A form that loses an H to a metal, or an acidic one to a bare metallic nitride's N or a metal's adsorbed O (whose hop to the metal is assumed), stays instead unless it's over 0.2 eV uphill in free energy, with that H adsorbed or gone as H₂ at 0.1 Pa, and always where we lack the H's energy. The layer is then taken to be complete, unless heat removes one of its molecules, or takes one over the top of a scission on a metal (other than a β hydrogen's), within a second, which may only thin it, and the precursor then has no rate. Nor has it where a form that wouldn't last crosses such a top, or loses one of two fragments other than H, sooner than it returns to the gas. Otherwise, where no form stays the surface is taken to be clean, though a few molecules may still break there, and where only another form does, whose layer wasn't calculated, the precursor has no rate. A layer is full by our own cut-off on what a further molecule gains, and a missing molecule's site is as it was before the inhibitor came. Further bonds, cross-links and reactions of a molecule's leftover ligands are left out, and only a few sorts of loss were searched. A form that has given off a by-product is assumed not to return, though on a hydroxylated oxide it might, by taking a neighbouring OH's proton.", "the_inhibitor's_fate": {"TiN(100)": {"note": "These leave out a possible way of decomposing, which wasn't searched.", "r²SCAN+rVV10": ["stays", "stays", "stays"], "rev-vdW-DF2": ["stays", "stays", "stays"], "optB88-vdW": ["stays", "stays", "stays"]}, "Al₂O₃": {"r²SCAN+rVV10": ["is thinned by heat", "is thinned by heat", "is thinned by heat"], "rev-vdW-DF2": ["is thinned by heat", "is thinned by heat", "stays in another form"], "optB88-vdW": ["stays", "is thinned by heat", "is thinned by heat"], "HSE06-D3(BJ)": ["is thinned by heat", "is thinned by heat", "is thinned by heat"]}}}, "run_times": {"about": "Measured hours of all the calculations that this pair draws on, most of which other records share. A card is a GPU.", "programs": ["dft", "dft", "PET-MAD-S 1.6.0", "dft-python", "simple-dftd3 1.7"], "r²SCAN+rVV10": {"core_hours": 4183.06}, "rev-vdW-DF2": {"core_hours": 252.28}, "optB88-vdW": {"core_hours": 301.42}, "HSE06-D3(BJ)": {"core_hours": 73.05, "card_hours": 0.01}, "ωB97M-V": {"core_hours": 415.68, "card_hours": 0.02}, "searches, and other runs": {"core_hours": 1731.09, "card_hours": 0.31}}}